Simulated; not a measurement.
{"material": "amorphous SiO₂/largely crystalline HfO₂ with an oxide layer of 75% Li and 25% Pr", "family": "dipole layers between amorphous silica and largely crystalline hafnia", "design": {"dopant": "Pr", "codopant": "Li", "share": 75}, "added_cations_1e14_per_cm2": {"Li": 5.44, "Pr": 1.81}, "method": "Learned potentials made this structure. NEP89 quenched the two films, and PET-MAD relaxed them, and then, with every mass set to 25 u, melted the middle of the stack at 5000 K, held it at 3200 K for 4.5 ps, cooled it to 1400 K in 9 ps and then to 100 K, and relaxed it. r²SCAN in our DFT code at 500 eV (PAW, Γ point, dipole correction) then relaxed it for up to 12 steps, towards 0.12 eV/Å. Atoms tagged 0 stayed where the potentials put them, and those tagged 2 moved as one body. The undoped stacks' and crystalline oxides' values were calculated beforehand in our DFT code, with the same PAW files. A threshold shift is the vacuum step of a blank, which is the same stack with a layer of HfO₂, less this stack's. The learned potential is poor for open 4f shells, so it melted La in place of Pr, and only the DFT relaxation tells the two apart. There Pr is trivalent, with its 4f electrons held in the core, so their levels are left out of the gap.", "check_against_measurements": "This method missed its check: for six elements, differences between mean shifts were 0.32 V off, where 0.25 was allowed and predicting no change gives 0.44. That supports a large change's direction, and not its size. The other quantities are unchecked. No measured shift was compared for Li. No measured shift was compared for Pr.", "limits": "There is no silicon channel, gate metal or fixed charge, and the layer was put at the interface by hand. The potentials have no explicit long-range electrostatics. PET-MAD's energies favour large dipoles more than r²SCAN's do, so it probably exaggerates differences between layers. The slab's free faces can set its gap. The melt's height is fixed by an assumed volume for each oxide, which the added thickness mostly repeats.", "note": "This is one small glass. Its step scatters from glass to glass by 0.6 to 1.2 V, depending on the layer, so only the mean of many is a prediction. A state's shares are as our DFT code divides it among the atoms, and another division would give other shares.", "caution": "Some of these results are doubtful; see the notes after them.", "zero_of_the_shifts": "The blank only adds HfO₂ to HfO₂, which should shift nothing, yet its vacuum step lies 0.26 ± 0.05 V from that of the stack with no layer, for an unknown cause. So the zero of these shifts is unsure by about that much, and those from the blank were mostly more negative than the measured ones.", "threshold_shift_of_all_cells_V": {"mean": -0.906, "standard_error": 0.068, "cells": 128, "mean_from_the_stack_with_no_layer": -0.641}, "r2SCAN": {"vacuum_step_hafnia_less_silica_eV": -1.731, "slab_gap_eV": 3.368, "highest_filled_state_shares": {"O": 0.94, "Si": 0.05, "Hf": 0.0, "Li": 0.02, "Pr": 0.0}, "lowest_empty_state_shares": {"O": 0.4, "Si": 0.0, "Hf": 0.59, "Li": 0.0, "Pr": 0.0}, "threshold_shift_V": -0.13, "largest_force_left_eV_per_angstrom": 0.05, "dopants": {"Li": {"effective_coordination_number": 3.65, "oxygen_bond_angstrom": 1.988, "share_of_its_oxygens_on_Si": 0.25, "share_of_its_oxygens_on_Hf": 0.85}, "Pr": {"effective_coordination_number": 5.32, "oxygen_bond_angstrom": 2.406, "share_of_its_oxygens_on_Si": 0.75, "share_of_its_oxygens_on_Hf": 0.58}}, "Si_O_Si_bridges": 41, "oxygens_on_one_Si": 14, "O_O_bonds": 0}, "structure_from_the_learned_potentials": {"cell_angstrom": [10.5, 10.5, 28.0], "elements": "O O O O Si O Si O O O O O Si O O Si Si Si O Si Si O O O Si O Si O O Si O O O Si O O O O O Si Si O O Si O O O O O Si Si O O O O O O Si Si O Si O O O Si Si O O Si O O Si O Hf Hf O O O O O O O O O O O O Hf O O Hf Hf O O O Hf Hf O O Hf O Hf Hf O Hf Hf Hf Hf O O Hf O Hf O O O O O O O O O O Hf O O O O Hf Hf Hf Hf O O O O Hf O Hf O O Hf O O Li O Li O O O Li Li Li O Pr Li O Pr", "tags": "01001111001000010100011011110001001000001110110010001011111100011010110121211222221112211222122211121112112111222212111121112122211212222221211111111111111111", "positions_angstrom": [[7.958, 3.794, 7.7], [6.176, 8.607, 10.123], [5.118, 6.359, 5.4], [9.864, 5.05, 6.149], [2.884, 9.785, 9.563], [0.767, 2.86, 9.886], [3.694, 1.774, 15.29], [7.355, 7.95, 12.452], [9.252, 0.925, 7.851], [0.346, 1.408, 5.718], [3.292, 3.067, 14.375], [6.62, 9.999, 7.714], [1.799, 3.466, 8.662], [5.679, 4.941, 7.489], [5.818, 0.955, 5.541], [1.915, 6.794, 14.062], [1.825, 1.175, 6.396], [6.211, 8.85, 11.727], [1.164, 7.209, 6.607], [4.845, 2.131, 6.092], [5.746, 4.946, 5.856], [6.443, 3.721, 9.784], [7.312, 2.483, 11.948], [1.703, 10.051, 6.401], [0.936, 1.352, 10.475], [9.859, 2.724, 13.818], [8.137, 6.506, 12.082], [5.009, 3.792, 12.019], [5.318, 7.782, 7.73], [0.31, 5.913, 7.181], [3.46, 8.271, 6.055], [2.349, 0.742, 9.97], [8.858, 8.914, 8.88], [5.643, 9.071, 8.663], [2.932, 8.914, 10.885], [2.117, 8.838, 8.48], [7.311, 4.863, 5.391], [4.976, 3.59, 5.34], [1.847, 2.175, 7.684], [2.095, 8.552, 6.882], [9.614, 7.531, 9.528], [9.03, 0.529, 12.499], [7.856, 0.655, 10.067], [9.296, 1.217, 6.222], [7.268, 5.133, 12.002], [3.054, 3.891, 9.54], [4.357, 10.012, 8.981], [9.771, 6.56, 8.206], [8.58, 6.754, 10.552], [6.4, 3.652, 8.173], [5.002, 7.804, 6.13], [8.697, 2.614, 5.646], [0.439, 7.76, 10.309], [8.28, 0.032, 5.672], [0.031, 0.325, 14.571], [3.216, 6.153, 14.763], [2.433, 0.796, 15.577], [9.038, 10.5, 9.15], [7.672, 0.944, 11.646], [3.235, 6.416, 11.454], [6.719, 10.214, 6.077], [3.318, 1.574, 5.818], [5.481, 2.404, 7.602], [0.978, 1.476, 12.122], [10.312, 1.285, 13.258], [8.514, 4.124, 6.203], [10.36, 0.262, 10.051], [6.064, 8.851, 5.452], [6.474, 3.82, 11.412], [4.864, 8.393, 12.482], [1.253, 4.799, 7.913], [3.396, 7.892, 12.021], [6.213, 2.36, 20.837], [8.634, 9.222, 18.426], [7.678, 2.357, 22.229], [4.132, 2.643, 16.645], [10.341, 4.365, 19.03], [0.96, 5.86, 20.84], [0.96, 9.364, 20.836], [0.963, 2.363, 20.846], [8.936, 9.373, 20.639], [3.724, 7.614, 22.596], [9.938, 0.563, 18.918], [7.368, 0.346, 18.429], [4.825, 5.407, 16.747], [6.53, 4.105, 22.659], [3.687, 9.374, 20.64], [3.492, 2.496, 18.579], [4.944, 4.001, 19.07], [3.722, 4.112, 22.606], [5.1, 7.608, 21.13], [7.683, 5.857, 22.228], [9.726, 2.113, 16.831], [1.285, 7.612, 22.648], [8.938, 2.361, 20.647], [5.094, 0.61, 21.129], [8.467, 2.472, 15.309], [7.667, 0.61, 14.908], [10.002, 9.351, 16.816], [10.344, 0.613, 21.131], [4.451, 0.647, 18.887], [8.805, 5.728, 18.538], [3.725, 9.291, 18.45], [6.536, 7.608, 22.655], [4.098, 5.807, 18.49], [6.358, 0.285, 16.452], [7.683, 9.361, 22.225], [10.079, 5.393, 14.895], [7.764, 4.07, 18.476], [2.436, 6.983, 18.067], [2.432, 5.86, 22.225], [6.21, 9.359, 20.84], [2.431, 2.361, 22.234], [8.97, 4.112, 22.603], [1.91, 9.509, 17.585], [1.278, 0.61, 22.658], [7.045, 2.234, 16.837], [8.406, 4.41, 15.303], [1.729, 1.847, 18.012], [6.524, 10.389, 12.125], [8.97, 0.609, 22.604], [10.254, 7.638, 18.98], [7.467, 9.076, 16.5], [0.79, 0.592, 16.804], [6.527, 0.61, 22.654], [2.628, 4.375, 18.039], [3.72, 0.613, 22.602], [1.282, 4.114, 22.66], [10.348, 7.613, 21.127], [8.463, 2.101, 18.517], [0.788, 7.73, 17.231], [10.346, 4.109, 21.134], [7.683, 7.438, 18.564], [8.937, 5.863, 20.643], [8.974, 7.614, 22.596], [3.69, 5.858, 20.643], [2.431, 9.364, 22.224], [3.687, 2.365, 20.648], [5.095, 4.106, 21.134], [9.076, 6.532, 13.419], [6.211, 5.856, 20.844], [3.111, 4.503, 15.86], [4.886, 7.658, 18.984], [4.815, 9.36, 16.825], [3.768, 9.694, 15.159], [4.934, 0.805, 14.985], [6.16, 3.908, 17.393], [1.108, 4.449, 15.86], [0.814, 7.374, 15.157], [9.749, 6.296, 16.776], [1.371, 5.461, 19.011], [0.768, 3.553, 17.575], [2.014, 7.07, 9.991], [1.116, 5.586, 13.346], [2.873, 4.146, 11.834], [6.195, 7.861, 17.382], [2.42, 8.143, 13.306], [8.838, 9.086, 14.581]]}, "structure_after_r2SCAN": {"cell_angstrom": [10.5, 10.5, 28.0], "elements": "O O O O Si O Si O O O O O Si O O Si Si Si O Si Si O O O Si O Si O O Si O O O Si O O O O O Si Si O O Si O O O O O Si Si O O O O O O Si Si O Si O O O Si Si O O Si O O Si O Hf Hf O O O O O O O O O O O O Hf O O Hf Hf O O O Hf Hf O O Hf O Hf Hf O Hf Hf Hf Hf O O Hf O Hf O O O O O O O O O O Hf O O O O Hf Hf Hf Hf O O O O Hf O Hf O O Hf O O Li O Li O O O Li Li Li O Pr Li O Pr", "tags": "01001111001000010100011011110001001000001110110010001011111100011010110121211222221112211222122211121112112111222212111121112122211212222221211111111111111111", "positions_angstrom": [[7.958, 3.794, 7.7], [6.14, 8.523, 10.094], [5.118, 6.359, 5.4], [9.864, 5.05, 6.149], [2.883, 9.79, 9.564], [0.775, 2.864, 9.894], [3.444, 1.347, 14.917], [7.259, 7.878, 12.386], [9.252, 0.925, 7.851], [0.346, 1.408, 5.718], [3.044, 2.64, 14.0], [6.62, 9.999, 7.714], [1.799, 3.466, 8.662], [5.679, 4.941, 7.489], [5.818, 0.955, 5.541], [1.732, 6.448, 13.737], [1.825, 1.175, 6.396], [6.105, 8.784, 11.682], [1.164, 7.209, 6.607], [4.845, 2.131, 6.092], [5.746, 4.946, 5.856], [6.429, 3.645, 9.778], [7.237, 2.402, 11.971], [1.703, 10.051, 6.401], [0.922, 1.334, 10.437], [9.728, 2.596, 13.71], [8.039, 6.437, 11.978], [4.972, 3.725, 12.038], [5.318, 7.782, 7.73], [0.31, 5.913, 7.181], [3.46, 8.271, 6.055], [2.339, 0.752, 9.928], [8.858, 8.914, 8.88], [5.643, 9.071, 8.663], [2.875, 8.968, 10.92], [2.117, 8.838, 8.48], [7.311, 4.863, 5.391], [4.976, 3.59, 5.34], [1.847, 2.175, 7.684], [2.095, 8.552, 6.882], [9.582, 7.528, 9.521], [8.941, 0.437, 12.352], [7.791, 0.651, 9.988], [9.296, 1.217, 6.222], [7.21, 5.063, 11.923], [3.085, 3.853, 9.49], [4.357, 10.012, 8.981], [9.771, 6.56, 8.206], [8.506, 6.728, 10.475], [6.4, 3.652, 8.173], [5.002, 7.804, 6.13], [8.697, 2.614, 5.646], [0.38, 7.756, 10.349], [8.28, 0.032, 5.672], [-0.148, 0.131, 14.391], [3.032, 5.584, 14.186], [2.219, 0.371, 15.301], [9.013, 10.498, 9.13], [7.567, 0.877, 11.565], [3.146, 6.386, 11.234], [6.719, 10.214, 6.077], [3.318, 1.574, 5.818], [5.481, 2.404, 7.602], [0.928, 1.395, 12.08], [10.212, 1.167, 13.138], [8.514, 4.124, 6.203], [10.339, 0.257, 10.013], [6.064, 8.851, 5.452], [6.406, 3.741, 11.398], [4.778, 8.277, 12.44], [1.253, 4.799, 7.913], [3.313, 7.802, 11.924], [5.854, 1.931, 20.46], [8.307, 8.795, 18.036], [7.319, 1.928, 21.853], [3.881, 2.231, 16.271], [10.025, 3.927, 18.659], [0.601, 5.431, 20.464], [0.601, 8.935, 20.46], [0.604, 1.934, 20.47], [8.577, 8.944, 20.263], [3.365, 7.185, 22.219], [9.631, 0.152, 18.548], [7.067, -0.062, 18.035], [4.55, 5.047, 16.383], [6.171, 3.676, 22.282], [3.328, 8.945, 20.264], [3.208, 2.082, 18.199], [4.634, 3.58, 18.696], [3.363, 3.683, 22.23], [4.741, 7.179, 20.754], [7.324, 5.428, 21.852], [9.394, 1.772, 16.491], [0.926, 7.184, 22.272], [8.579, 1.932, 20.271], [4.735, 0.181, 20.752], [8.101, 2.197, 14.996], [7.424, 0.288, 14.588], [9.73, 8.949, 16.472], [9.985, 0.184, 20.755], [4.151, 0.228, 18.519], [8.506, 5.31, 18.143], [3.449, 8.868, 18.06], [6.176, 7.179, 22.278], [3.807, 5.404, 18.132], [6.085, -0.12, 16.065], [7.324, 8.933, 21.849], [9.856, 4.96, 14.553], [7.444, 3.669, 18.114], [2.153, 6.594, 17.753], [2.073, 5.431, 21.849], [5.851, 8.93, 20.464], [2.072, 1.932, 21.858], [8.611, 3.683, 22.226], [1.622, 9.12, 17.266], [0.919, 0.181, 22.282], [6.713, 1.867, 16.482], [8.081, 4.141, 14.999], [1.422, 1.51, 17.66], [6.4, 10.334, 12.004], [8.61, 0.18, 22.228], [9.915, 7.225, 18.629], [7.199, 8.68, 16.099], [0.508, 0.216, 16.5], [6.168, 0.181, 22.278], [2.354, 3.98, 17.652], [3.361, 0.184, 22.226], [0.923, 3.685, 22.284], [9.988, 7.184, 20.75], [8.152, 1.707, 18.149], [0.52, 7.34, 16.924], [9.987, 3.68, 20.758], [7.372, 7.006, 18.123], [8.578, 5.434, 20.266], [8.615, 7.185, 22.22], [3.331, 5.429, 20.266], [2.072, 8.936, 21.848], [3.328, 1.936, 20.272], [4.736, 3.677, 20.758], [8.96, 6.449, 13.318], [5.852, 5.427, 20.467], [2.901, 4.077, 15.49], [4.592, 7.243, 18.623], [4.535, 8.939, 16.437], [3.454, 9.259, 14.756], [4.682, 0.391, 14.583], [5.836, 3.52, 17.043], [0.917, 4.064, 15.466], [0.722, 6.946, 14.921], [9.564, 5.846, 16.444], [1.073, 5.018, 18.645], [0.476, 3.164, 17.182], [1.924, 7.061, 9.862], [0.853, 5.359, 12.922], [2.822, 4.096, 11.754], [5.914, 7.394, 16.858], [2.345, 7.894, 13.239], [8.697, 8.827, 14.286]]}, "notes_on_the_results": {"known_limit": "Where our DFT code holds a lanthanide's 4f shell in the core, it uses pslibrary's PAW files with an added f projector. That projector was set by agreement with VASP, so a repeat in VASP isn't wholly independent. "}, "run_times": ["melt and quench of 2 cells with the learned potential PET-MAD, 64 runs (158 atoms): 2,025 to 6,160 s each on 4 vCPUs (AMD EPYC, Intel Xeon).", "r²SCAN relaxation in our DFT code, 128 runs (158 atoms): 114 to 981 s each on 16 vCPUs (AMD EPYC, Intel Xeon).", "HSE06 single point in our DFT code, 4 runs (158 atoms): 711 to 928 s each on 16 vCPUs (Intel Xeon)."]}